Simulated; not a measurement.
{"formula": "Nb4Co2N", "space_group": "Fd-3m", "property": "phonon-limited electrical resistivity", "method": {"name": "An attempt at harmonic phonons and their coupling to each spin's electrons by linear response in PBEsol, without spin–orbit coupling", "program": "dft", "known_error": "It leaves out magnons and disorder of the spins, and in our tests it gave 0.24 to 0.79 times the measured resistivities of seven magnets that are ordered at 300 K, and Fe's current a polarisation of 21%, against 77% measured in a film (arXiv:2412.20531)."}, "notes": ["It's in PBEsol since we don't run r²SCAN's linear response on magnets.", "The remaining notes are on the crystal's structure and ground state.", "r²SCAN can give a metal moments that are too large, or that the real one lacks, and can choose the wrong order."], "values": {"resistivity_300K_microohm_cm": null}, "structure": {"origin_choice": 2, "cell": {"a": 11.601}, "sites": [["Nb", "16c", 0, 0, 0], ["Nb", "48f", 0.4385, 0.125, 0.125], ["Co", "32e", 0.2076, 0.2076, 0.2076], ["N", "16d", 0.5, 0.5, 0.5]], "relaxed_in": "r²SCAN", "starting_structure": "a calculated one from the Materials Project"}, "ground_state": {"method": "r²SCAN", "program": "dft", "energy_above_hull_meV_per_atom": 0, "magnetic_order": "ferromagnetic"}, "notes_on_the_results": {"notes": ["No value is given. PBEsol loses its moments, so the response would be of another state than the ground state's. Either state may be the real one."]}, "run_times": {"this_property": ["PBEsol single point, 2 runs (28 atoms): 18 s (3×3×3 k-mesh, spin-polarised) and 24 s (6×6×6 k-mesh) on 4 vCPUs (AMD EPYC).", "PBEsol single point (28 atoms, 6×6×6 k-mesh, spin-polarised): 21 s on 16 vCPUs (AMD EPYC).", "PBEsol relaxation (28 atoms, 5×5×5 k-mesh, spin-polarised, 12 steps): 43 s on 16 vCPUs (AMD EPYC).", "Together these used 20 vCPU-minutes."]}}